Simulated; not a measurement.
{"material": "Al0.75Sc0.25N with Zr on 6.25% of the cation sites and compensating vacancies on 2.08% of the cation sites, as a (0001) film at +1% biaxial strain", "wanted": "its permittivity, stiffness and piezoelectric constants", "series": ["Al0.75Sc0.25N with 3 X on cation sites and 1 cation vacancy, in a cell of 48 formula units, as a film at +1% strain: the element X changes", "Al0.75Sc0.25N with 3 Zr on cation sites and 1 cation vacancy, in a cell of 48 formula units, as a film: the strain changes"], "method": "Plane-wave PAW DFT in our DFT code, at 0 K, in a neutral periodic cell of 48 formula units, Al32Sc12Zr3N48, with a smooth cutoff centred at 570 eV (510 in HSE06). Structures were searched with the learned potential PET-MAD, and relaxed on the forces of r²SCAN+rVV10. The cations are in one fixed quasi-random arrangement. Vacancies and guest anions are on the lowest sites that a search of the stress-free phase found. The film is a bulk cell with no surfaces, whose plane is held at this strain from the same composition's stress-free wurtzite phase (positive is tensile). Its height is free. Values in r²SCAN, PBEsol and LDA are each relaxed again in that functional, on its own lattice. Gaps are between the last filled and the first empty level on four k-points that include Γ, after a search for lower electronic states, and HSE06's are on the r²SCAN+rVV10 structures. Optical permittivities and Born charges are by perturbation theory, on k-points that our DFT code refines. The ions' harmonic response, the stiffness and the Berry phases are by finite differences on the k-point (¼, ¼, ¼).", "definitions": "Permittivities are relative and at fixed strain, stiffnesses are at fixed field, and piezoelectric constants are the proper ones. All are those of one domain, with no part from moving walls, hopping defects or a change of phase. Axis 3 is c, from a cation to the anion that it bonds along c, and the tensors are averaged about it. d33f = e33/C33 and e31f = e31 − e33·C13/C33 are a clamped film's, kt² = e33²/(e33² + ε₀·ε33·C33), and the sound speed is the longitudinal one at open circuit. Stiffnesses are the slopes of the stress in the strained state, and C13 is that of σ3. The effective polar frequency is that at which one vibration with all the Born charges' strength would give the ions' part of the permittivity. The shifts are means along axis 3, for a field or a strain along it, and linearity is tested only there. Coordinations are Hoppe's effective ones.", "known_errors": ["Mean errors of r²SCAN+rVV10 against measurements at room temperature, with marks that were set beforehand: undoped wurtzites' stiffness, 5% on 15 values (mark 10%); undoped wurtzites' piezoelectric constants, 17% on 6 values (mark 20%); undoped wurtzites' static permittivity, 8% on 5 values (mark 15%); AlScN's stiffness, 5% on 14 values (mark 10%) and 8% on 6 changes with doping (mark 50%); AlScN's piezoelectric constants e, 10% on 11 values (mark 20%) and 22% on 2 changes with doping (mark 50%); AlScN's piezoelectric constants d, 13% on 7 values (mark 30%); d33 in wurtzite alloys other than AlScN, 57% on 4 values (mark 30%), which misses; their gain in d33, 37% on 6 changes with doping (mark 50%); AlN alloys' coupling, 36% on 7 values (mark 30%) and 65% on 2 changes with doping (mark 50%), which misses; AlN alloys' sound speed, 6% on 5 values (mark 7%) and 20% on 3 changes with doping (mark 50%); AlN alloys' static permittivity, 19% on 8 values (mark 20%); wurtzites' optical permittivity, 12% on 11 values (mark 10%) and 37% on 5 changes with doping (mark 50%), which misses.", "For AlN and its alloys alone, the sizes were off by these amounts: static permittivity −35 to +15% (9 values); constants e −13 to +24% (14 values); constants d −22 to +28% (9 values); coupling −4 to +94% (7 values); stiffness −16 to +14% (19 values); optical permittivity −6 to −3% (3 values).", "Most alloys' measured values are films' or resonators', and laboratories differ by up to about half, so that error may not all be the method's. Strained films, GaN's piezoelectric constants and hosts other than AlN, GaN and ZnO weren't checked against measurements.", "Against denser k-meshes, in three alloys, the semilocal permittivities, stiffnesses and e33 moved by 0.2% at most, and the shears' e by under 2%.", "In 8 polar cells VASP, along our DFT code's patterns of shifts, differed on average by 12.6% in the ions' part of ε33, 1.2% in e33 and 0.3% in C33.", "In 12 nitride alloys, the standard deviation between two or three quasi-random arrangements was 0 to 8% in e33, 1 to 12% in d33f and 0 to 5% in ε33."], "phases": {"wurtzite": {"static_permittivity_33": {"r²SCAN+rVV10": 15.76, "r²SCAN": 15.83, "PBEsol": 17.29, "LDA": 16.99}, "static_permittivity_11": {"r²SCAN+rVV10": 9.79, "r²SCAN": 9.83, "PBEsol": 10.36, "LDA": 10.16}, "optical_permittivity_33": {"r²SCAN+rVV10": 5.36, "r²SCAN": 5.33, "PBEsol": 5.91, "LDA": 5.86}, "optical_permittivity_11": {"r²SCAN+rVV10": 5.06, "r²SCAN": 5.04, "PBEsol": 5.51, "LDA": 5.46}, "e33_C_per_m2": {"r²SCAN+rVV10": 2.93, "r²SCAN": 2.86, "PBEsol": 3.25, "LDA": 3.39}, "e31_C_per_m2": {"r²SCAN+rVV10": -0.64, "r²SCAN": -0.6, "PBEsol": -0.7, "LDA": -0.75}, "e15_C_per_m2": {"r²SCAN+rVV10": -0.15, "r²SCAN": -0.14, "PBEsol": -0.16, "LDA": -0.17}, "d33f_pm_per_V": {"r²SCAN+rVV10": 14.57, "r²SCAN": 14.11, "PBEsol": 19.05, "LDA": 19.45}, "e31f_C_per_m2": {"r²SCAN+rVV10": -2.47, "r²SCAN": -2.33, "PBEsol": -3.09, "LDA": -3.35}, "thickness_coupling_kt2_percent": {"r²SCAN+rVV10": 23.4, "r²SCAN": 22.3, "PBEsol": 28.8, "LDA": 30.5}, "C33_GPa": {"r²SCAN+rVV10": 201, "r²SCAN": 203, "PBEsol": 170, "LDA": 174}, "C11_GPa": {"r²SCAN+rVV10": 294, "r²SCAN": 293, "PBEsol": 279, "LDA": 293}, "C12_GPa": {"r²SCAN+rVV10": 146, "r²SCAN": 141, "PBEsol": 144, "LDA": 154}, "C13_GPa": {"r²SCAN+rVV10": 125, "r²SCAN": 122, "PBEsol": 126, "LDA": 134}, "C44_GPa": {"r²SCAN+rVV10": 112, "r²SCAN": 112, "PBEsol": 106, "LDA": 111}, "sound_speed_along_c_km_per_s": {"r²SCAN+rVV10": 8.64, "r²SCAN": 8.64, "PBEsol": 8.24, "LDA": 8.33}, "gap_eV": {"r²SCAN+rVV10": 2.75, "r²SCAN": 2.77, "PBEsol": 2.37, "LDA": 2.33, "HSE06": 3.57}, "lattice_constants_A": {"r²SCAN+rVV10": [3.308, 4.874], "r²SCAN": [3.311, 4.892], "PBEsol": [3.317, 4.841], "LDA": [3.293, 4.789]}, "what_explains_them_in_r²SCAN+rVV10": {"c_over_a": 1.473, "mean_u": 0.4092, "least_and_most_buckling_of_a_column_A": [0.05, 0.56], "volume_per_cation_site_A3": 23.1, "density_g_per_cm3": 3.517, "by_element": {"Al": {"coordination": 4.0, "bond_A": 1.909, "bader_charge_e": 2.49, "born_charge_11_33_e": [2.65, 2.79], "shift_against_N_pm_per_MV_per_cm": 0.33, "shift_against_N_pm_per_percent_of_strain": 1.35}, "Sc": {"coordination": 4.1, "bond_A": 2.098, "bader_charge_e": 1.89, "born_charge_11_33_e": [2.99, 3.42], "shift_against_N_pm_per_MV_per_cm": 0.59, "shift_against_N_pm_per_percent_of_strain": 2.15}, "Zr": {"coordination": 4.5, "bond_A": 2.111, "bader_charge_e": 2.33, "born_charge_11_33_e": [3.86, 4.67], "shift_against_N_pm_per_MV_per_cm": 0.64, "shift_against_N_pm_per_percent_of_strain": 1.57}, "N": {"coordination": 3.7, "bond_A": 1.951, "bader_charge_e": -2.28, "born_charge_11_33_e": [-2.76, -3.0]}}, "mean_stress_in_the_plane_GPa": 3.0, "vacancies'_and_guest_anions'_sites": [{"what": "cation vacancy", "bonded_sites": ["N", "N", "N", "N"], "nearest_dopant_A": 3.1}], "effective_polar_frequency_11_33_per_cm": [596, 436], "ions'_part_of_the_permittivity_33": {"linear": 10.4, "between fields of ±1 MV/cm": 10.38}, "with_the_ions_clamped": {"e33_C_per_m2": -0.36, "C33_GPa": 362}, "ions'_part_of_e33_C_per_m2": {"linear": 3.29, "between strains of ±0.5%": 3.3}}}}, "changes": {"from": "Al0.75Sc0.25N with Zr on 6.25% of the cation sites and compensating vacancies on 2.08% of the cation sites, as a (0001) film at 0% biaxial strain", "the wurtzite phase's static permittivity along c": {"r²SCAN+rVV10": 0.66, "r²SCAN": 0.64, "PBEsol": 0.97, "LDA": 1.04, "methods_agree_on_the_sign": "yes"}, "the wurtzite phase's e33, in C/m²": {"r²SCAN+rVV10": 0.24, "r²SCAN": 0.21, "PBEsol": 0.34, "LDA": 0.38, "methods_agree_on_the_sign": "yes"}, "the wurtzite phase's d33 with its plane clamped, in pm/V": {"r²SCAN+rVV10": 2.32, "r²SCAN": 2.04, "PBEsol": 3.97, "LDA": 4.46, "methods_agree_on_the_sign": "yes"}, "the wurtzite phase's thickness coupling kt², in %": {"r²SCAN+rVV10": 3.6, "r²SCAN": 3.1, "PBEsol": 5.5, "LDA": 6.3, "methods_agree_on_the_sign": "yes"}, "the wurtzite phase's C33, in GPa": {"r²SCAN+rVV10": -19, "r²SCAN": -16, "PBEsol": -23, "LDA": -27, "methods_agree_on_the_sign": "yes"}}, "r²SCAN+rVV10_structure_of_the_wurtzite_phase": {"cell_A": [[9.925, 0.0, 0.0], [0.0, 11.461, 0.0], [0.0, 0.0, 9.749]], "fractional_positions": {"Al": "0.9992 0.0041 0.0055; 0.1610 0.2506 0.0034; 0.0003 0.1620 0.2539; 0.1646 0.4054 0.2503; 0.9966 0.9998 0.5054; 0.1520 0.2530 0.5036; 0.9968 0.1632 0.7571; 0.1647 0.4177 0.7564; 0.0008 0.4908 0.0010; 0.1575 0.9226 0.2578; 0.0072 0.4983 0.5035; 0.1594 0.7547 0.5147; 0.9920 0.6685 0.7567; 0.1599 0.9225 0.7528; 0.3300 0.1717 0.2662; 0.5024 0.4060 0.2707; 0.5074 0.2408 0.5013; 0.3321 0.4953 0.0092; 0.5006 0.7564 0.0027; 0.5071 0.9235 0.2608; 0.5114 0.7589 0.5066; 0.5010 0.9156 0.7504; 0.8394 0.2443 0.0069; 0.6670 0.1602 0.2569; 0.6733 0.9976 0.5093; 0.8384 0.2333 0.5028; 0.6734 0.1578 0.7532; 0.8346 0.7582 0.0010; 0.8335 0.9253 0.2594; 0.8315 0.7561 0.5077; 0.6742 0.6817 0.7505; 0.8424 0.9176 0.7520", "Sc": "0.1628 0.7528 0.9776; 0.3281 0.0044 0.0040; 0.4985 0.2520 0.9943; 0.3295 0.9929 0.4863; 0.3255 0.1680 0.7305; 0.5064 0.4186 0.7077; 0.3356 0.6746 0.2420; 0.3278 0.4982 0.4796; 0.3381 0.6666 0.7382; 0.6723 0.9957 0.9913; 0.8269 0.4076 0.2703; 0.6637 0.6701 0.2554", "Zr": "0.0002 0.6688 0.2428; 0.8382 0.4125 0.7136; 0.6678 0.5035 0.9769", "N": "0.9983 0.0022 0.2003; 0.1644 0.2443 0.2004; 0.0018 0.1583 0.4473; 0.1511 0.4084 0.4409; 0.0012 0.0032 0.6989; 0.1402 0.2606 0.6973; 0.0002 0.1659 0.9525; 0.1664 0.4168 0.9534; 0.0069 0.4905 0.1962; 0.1636 0.7669 0.1932; 0.0008 0.6656 0.4577; 0.1442 0.9083 0.4503; 0.0142 0.5122 0.6999; 0.1505 0.7575 0.7169; 0.9815 0.6547 0.9570; 0.1537 0.9283 0.9453; 0.3302 0.0044 0.2301; 0.4996 0.2427 0.2150; 0.3253 0.1766 0.4662; 0.4954 0.3988 0.4648; 0.3305 0.9857 0.7037; 0.5173 0.2362 0.6990; 0.3179 0.1755 0.9448; 0.4871 0.4234 0.9397; 0.3331 0.4851 0.2128; 0.4994 0.7704 0.1956; 0.3323 0.6894 0.4670; 0.5167 0.9189 0.4538; 0.3182 0.4935 0.6927; 0.5155 0.7578 0.7006; 0.3453 0.6592 0.9656; 0.4943 0.9108 0.9432; 0.6685 0.0007 0.2061; 0.8331 0.2342 0.2029; 0.6713 0.1587 0.4517; 0.8575 0.3980 0.4834; 0.6716 0.9945 0.7091; 0.8332 0.2267 0.6963; 0.6808 0.1711 0.9462; 0.8485 0.4027 0.9489; 0.6530 0.4896 0.1978; 0.8364 0.7680 0.1955; 0.6716 0.6915 0.4553; 0.8365 0.9203 0.4547; 0.6781 0.5184 0.7449; 0.8393 0.7558 0.7025; 0.6687 0.6889 0.9550; 0.8528 0.9132 0.9446"}}, "run_times": ["one phase's search with PET-MAD, and its r²SCAN+rVV10 relaxations in our DFT code, 2 runs (95 atoms): 313 to 456 s each on 8 vCPUs (AMD EPYC).", "one phase's r²SCAN+rVV10 relaxations in our DFT code as a clamped film, with starts and steps from PET-MAD (95 atoms): 418 s on 8 vCPUs (Intel Xeon).", "r²SCAN+rVV10 relaxations and responses to fields and strains, for 1 phase, in our DFT code (95 atoms): 1,156 s on 16 vCPUs (Intel Xeon).", "the phases relaxed again in r²SCAN, in our DFT code, with steps from PET-MAD (95 atoms): 79 s on 8 vCPUs (Intel Xeon).", "r²SCAN relaxations and responses to fields and strains, for 1 phase, in our DFT code (95 atoms): 733 s on 16 vCPUs (Intel Xeon).", "the phases relaxed again in PBEsol, in our DFT code, with steps from PET-MAD (95 atoms): 80 s on 8 vCPUs (Intel Xeon).", "PBEsol relaxations and responses to fields and strains, for 1 phase, in our DFT code (95 atoms): 496 s on 16 vCPUs (Intel Xeon).", "the phases relaxed again in LDA, in our DFT code, with steps from PET-MAD (95 atoms): 124 s on 8 vCPUs (Intel Xeon).", "LDA relaxations and responses to fields and strains, for 1 phase, in our DFT code (95 atoms): 287 s on 16 vCPUs (AMD EPYC).", "HSE06 single points in our DFT code, with a search for lower electronic states (95 atoms): 183 s on 16 vCPUs (AMD EPYC)."]}